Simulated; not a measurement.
{"material": "amorphous Ga₀.₉Hf₀.₁O₁.₁₃N₀.₂₈ on In₂AsP", "family": "amorphous insulators on silicon, germanium and other cubic channels", "design": {"channel": "In2AsP", "host": "Ga", "guest": "Hf", "share": 0.1, "nitrogen": 0.2}, "what": "one cell of amorphous Ga₀.₉Hf₀.₁O₁.₁₃N₀.₂₈", "formula": "Ga46Hf5N14O58", "method": "Quenched from the melt with the learned potential PET-MAD, which also gave the vibrations, and relaxed with its cell in r²SCAN (our DFT code). The gap with vibrations is from one snapshot, so its difference from the gap at rest is noisy. A gap is at Γ. It passes over one filled level for every 20 anions, and up to as many empty ones that are spread over fewer than ten atoms. The optical permittivity is from r²SCAN in VASP.", "check_against_measurements": {"summary": "This method failed its check, against internal photoemission from one group on 12 channels and photoemission from seven groups on silicon. Between channels, a change in the insulator's conduction edge over the channel's valence edge was 0.68 eV off (root mean square), where 0.5 was allowed and predicting no change gives 0.70. A change of insulator was 0.69 eV off for electrons, against 0.64, and 0.87 for holes, against 0.92. Without silica, both were about twice as far off as predicting no change. Against internal photoemission, the conduction edges of insulators other than silica lay 0.5 eV too low on silicon, on average, and 0.5 eV too high on germanium. Barriers for holes were 0.7 eV too high on average, and Al₂O₃'s and HfO₂'s on silicon 0.9 to 2.3 eV too high. Nine of the alloy channels weren't compared, SiGe among them. The channel's gap, which the barrier for electrons subtracts, is unchecked, as are the density, the permittivity and the bonds.", "properties": {}}, "caveats": ["By our own rule, a cell is partly crystallised if its cations' strongest Bragg peak is over half a perfect crystal's. Glassy ones have 0.15 to 0.4 of it, and some lie between.", "The hybrid's gaps of these glasses can miss those of real films by about 2 eV either way. Silica's is 9.9 eV against a measured 8.9 (Afanas'ev and Stesmans, 2000)."], "quench_ps": 14.4, "partly_crystallised": false, "density_g_cm3": 5.279, "optical_permittivity_zz": 3.719, "gap_ev": {"r2scan": 2.313, "hse06": 3.278, "dielectric_dependent_pbe0": 4.175, "dielectric_dependent_pbe0_with_vibrations": 4.011}, "cations": {"Ga": {"anions_around": 4.152, "median_bond_angstrom": 1.883}, "Hf": {"anions_around": 5.6, "median_bond_angstrom": 2.154}}, "largest_force_left_ev_angstrom": 0.066, "structure_from_learned_potential": {"lattice_angstrom": [[11.81, 0.0, 0.0], [0.0, 11.81, 0.0], [0.0, 0.0, 11.81]], "sites_fractional": [["O", 0.4621, 0.4105, 0.3025], ["Hf", 0.4135, 0.4081, 0.4733], ["O", 0.9532, 0.8116, 0.9433], ["Ga", 0.4938, 0.1041, 0.8459], ["Ga", 0.7375, 0.0245, 0.7492], ["Ga", 0.0427, 0.5288, 0.718], ["Ga", 0.7268, 0.7538, 0.6493], ["O", 0.1241, 0.6249, 0.3555], ["N", 0.9095, 0.1991, 0.41], ["O", 0.8645, 0.7038, 0.3995], ["Ga", 0.4193, 0.9388, 0.0524], ["Ga", 0.6407, 0.8658, 0.9099], ["Ga", 0.962, 0.7089, 0.5243], ["Ga", 0.1811, 0.3431, 0.5672], ["O", 0.0298, 0.5792, 0.5712], ["O", 0.1848, 0.1976, 0.0534], ["Ga", 0.1575, 0.3441, 0.0803], ["O", 0.1135, 0.0419, 0.8595], ["Ga", 0.2706, 0.702, 0.1179], ["O", 0.1243, 0.2132, 0.5077], ["O", 0.7141, 0.5332, 0.4534], ["Ga", 0.4516, 0.2125, 0.0565], ["Ga", 0.2344, 0.12, 0.9332], ["Hf", 0.7932, 0.558, 0.3122], ["Ga", 0.4777, 0.4019, 0.9067], ["Ga", 0.7703, 0.6826, 0.0605], ["Ga", 0.9076, 0.3195, 0.2943], ["Ga", 0.9001, 0.3077, 0.0314], ["O", 0.5001, 0.1879, 0.2067], ["O", 0.867, 0.9655, 0.4374], ["O", 0.8844, 0.7609, 0.6551], ["O", 0.0292, 0.8396, 0.2119], ["Ga", 0.1302, 0.4389, 0.3196], ["O", 0.7045, 0.8272, 0.0478], ["O", 0.2541, 0.0196, 0.6313], ["N", 0.9567, 0.4758, 0.2973], ["O", 0.7566, 0.1765, 0.8082], ["Ga", 0.6253, 0.8143, 0.1954], ["O", 0.6907, 0.6611, 0.2013], ["O", 0.7814, 0.6387, 0.9174], ["N", 0.7121, 0.1112, 0.5929], ["O", 0.5315, 0.7801, 0.3268], ["Ga", 0.1836, 0.588, 0.4933], ["Ga", 0.65, 0.5015, 0.587], ["Ga", 0.3628, 0.7697, 0.9073], ["Ga", 0.1738, 0.5755, 0.9458], ["O", 0.3325, 0.2893, 0.5841], ["Ga", 0.1227, 0.9921, 0.7094], ["O", 0.5245, 0.9445, 0.1686], ["O", 0.6949, 0.6099, 0.6924], ["O", 0.6988, 0.8567, 0.7618], ["O", 0.4571, 0.8081, 0.5784], ["O", 0.9172, 0.0288, 0.0516], ["O", 0.1816, 0.42, 0.937], ["Ga", 0.7913, 0.8401, 0.3887], ["O", 0.3823, 0.4325, 0.7935], ["Ga", 0.0102, 0.7682, 0.0779], ["Ga", 0.0838, 0.1655, 0.3554], ["Ga", 0.249, 0.3675, 0.8061], ["O", 0.3916, 0.5986, 0.4262], ["O", 0.9083, 0.2667, 0.6626], ["O", 0.6965, 0.391, 0.6883], ["N", 0.2248, 0.4371, 0.4513], ["O", 0.0664, 0.8131, 0.4663], ["O", 0.6928, 0.1335, 0.3101], ["Ga", 0.0183, 0.5414, 0.1562], ["O", 0.4936, 0.5144, 0.5859], ["O", 0.0123, 0.0398, 0.6037], ["O", 0.3191, 0.6323, 0.9595], ["N", 0.313, 0.8375, 0.7797], ["O", 0.9699, 0.2266, 0.9099], ["O", 0.1129, 0.0199, 0.3589], ["Ga", 0.2005, 0.7403, 0.7242], ["O", 0.8868, 0.9838, 0.7979], ["N", 0.2575, 0.6481, 0.6144], ["O", 0.8754, 0.2285, 0.1653], ["Ga", 0.7502, 0.2496, 0.6699], ["Ga", 0.023, 0.9611, 0.4664], ["O", 0.6245, 0.0169, 0.8694], ["O", 0.5919, 0.5, 0.9047], ["Ga", 0.4067, 0.6542, 0.5747], ["O", 0.498, 0.8315, 0.9563], ["O", 0.8999, 0.6492, 0.1386], ["N", 0.5325, 0.2461, 0.9146], ["O", 0.6865, 0.817, 0.5089], ["Hf", 0.5965, 0.3, 0.3094], ["Ga", 0.3285, 0.1572, 0.6644], ["Ga", 0.4018, 0.6944, 0.309], ["O", 0.0066, 0.4106, 0.0655], ["Ga", 0.9413, 0.8299, 0.7933], ["Ga", 0.7838, 0.1039, 0.443], ["Ga", 0.5416, 0.0526, 0.2834], ["Ga", 0.6865, 0.2269, 0.9384], ["N", 0.1192, 0.3818, 0.7098], ["O", 0.3998, 0.6183, 0.1726], ["N", 0.1198, 0.6474, 0.08], ["Ga", 0.5425, 0.8669, 0.4598], ["Ga", 0.9643, 0.0639, 0.9121], ["O", 0.2747, 0.7792, 0.2673], ["N", 0.2144, 0.4464, 0.1848], ["Ga", 0.3695, 0.4619, 0.1789], ["N", 0.5135, 0.0176, 0.433], ["N", 0.5442, 0.2798, 0.4703], ["O", 0.0795, 0.8434, 0.7161], ["Hf", 0.8038, 0.0685, 0.1607], ["O", 0.7374, 0.9081, 0.2593], ["Ga", 0.1226, 0.776, 0.3145], ["Ga", 0.3861, 0.9244, 0.673], ["O", 0.7733, 0.3592, 0.9577], ["O", 0.299, 0.8406, 0.0436], ["O", 0.2691, 0.2076, 0.803], ["Ga", 0.552, 0.1292, 0.5429], ["O", 0.6965, 0.1297, 0.0607], ["O", 0.4195, 0.3703, 0.0598], ["Ga", 0.9859, 0.3223, 0.787], ["Ga", 0.9787, 0.1877, 0.5546], ["Hf", 0.7394, 0.5022, 0.8384], ["O", 0.1124, 0.6329, 0.8118], ["N", 0.4661, 0.074, 0.6855], ["O", 0.7379, 0.3901, 0.2778], ["O", 0.9197, 0.4661, 0.7959], ["O", 0.0775, 0.2875, 0.2703], ["N", 0.3871, 0.0763, 0.9775]]}, "structure_after_r2scan": {"lattice_angstrom": [[12.054, 0.173, 0.142], [0.173, 11.763, 0.26], [0.142, 0.26, 11.599]], "sites_fractional": [["O", 0.4625, 0.409, 0.2999], ["Hf", 0.4163, 0.4103, 0.4743], ["O", 0.9284, 0.7884, 0.949], ["Ga", 0.4922, 0.1044, 0.8452], ["Ga", 0.7417, 0.0277, 0.7512], ["Ga", 0.0438, 0.5276, 0.7262], ["Ga", 0.7311, 0.7564, 0.6513], ["O", 0.1209, 0.6258, 0.3554], ["N", 0.9141, 0.1963, 0.4067], ["O", 0.8665, 0.7037, 0.401], ["Ga", 0.4183, 0.9361, 0.0563], ["Ga", 0.6358, 0.8672, 0.9071], ["Ga", 0.9619, 0.7067, 0.5245], ["Ga", 0.1819, 0.3412, 0.5654], ["O", 0.0351, 0.5792, 0.5755], ["O", 0.1755, 0.1896, 0.0582], ["Ga", 0.1508, 0.3355, 0.094], ["O", 0.1138, 0.041, 0.8628], ["Ga", 0.2657, 0.6988, 0.1216], ["O", 0.123, 0.2193, 0.4999], ["O", 0.7097, 0.5402, 0.451], ["Ga", 0.4525, 0.2116, 0.0551], ["Ga", 0.2324, 0.1151, 0.9395], ["Hf", 0.7955, 0.5625, 0.3103], ["Ga", 0.4714, 0.4012, 0.8961], ["Ga", 0.7863, 0.7001, 0.0512], ["Ga", 0.9102, 0.3213, 0.2903], ["Ga", 0.8983, 0.3123, 0.0274], ["O", 0.5079, 0.1919, 0.2051], ["O", 0.8694, 0.9651, 0.4351], ["O", 0.8859, 0.7605, 0.6575], ["O", 0.0311, 0.8454, 0.209], ["Ga", 0.1311, 0.4499, 0.3214], ["O", 0.7019, 0.8348, 0.045], ["O", 0.2547, 0.0207, 0.6288], ["N", 0.9596, 0.4749, 0.3002], ["O", 0.7619, 0.1771, 0.8088], ["Ga", 0.6286, 0.8169, 0.1958], ["O", 0.6986, 0.6683, 0.2015], ["O", 0.7657, 0.634, 0.9203], ["N", 0.7145, 0.1134, 0.5945], ["O", 0.5299, 0.7783, 0.3279], ["Ga", 0.1846, 0.59, 0.4959], ["Ga", 0.6467, 0.5069, 0.5887], ["Ga", 0.3624, 0.77, 0.9101], ["Ga", 0.1803, 0.5693, 0.9516], ["O", 0.332, 0.2861, 0.5797], ["Ga", 0.1269, 0.9889, 0.7126], ["O", 0.5243, 0.946, 0.1686], ["O", 0.6925, 0.6132, 0.6909], ["O", 0.706, 0.8597, 0.7624], ["O", 0.4598, 0.803, 0.5827], ["O", 0.9189, 0.0199, 0.054], ["O", 0.184, 0.4142, 0.9441], ["Ga", 0.7943, 0.8426, 0.3886], ["O", 0.3707, 0.4302, 0.787], ["Ga", 0.0107, 0.771, 0.0797], ["Ga", 0.087, 0.1646, 0.3489], ["Ga", 0.2427, 0.3614, 0.8092], ["O", 0.3969, 0.5952, 0.4275], ["O", 0.9073, 0.2715, 0.6546], ["O", 0.6987, 0.3926, 0.6888], ["N", 0.2287, 0.4418, 0.4503], ["O", 0.0643, 0.8118, 0.4677], ["O", 0.6968, 0.1378, 0.312], ["Ga", 0.0152, 0.5406, 0.1522], ["O", 0.4938, 0.5113, 0.5921], ["O", 0.0165, 0.0397, 0.6053], ["O", 0.3187, 0.6302, 0.962], ["N", 0.3057, 0.8366, 0.7803], ["O", 0.9662, 0.2262, 0.9089], ["O", 0.1149, 0.0175, 0.3587], ["Ga", 0.1995, 0.7386, 0.7265], ["O", 0.8882, 0.9839, 0.8021], ["N", 0.2574, 0.6604, 0.6066], ["O", 0.8767, 0.2285, 0.1646], ["Ga", 0.7522, 0.2518, 0.6656], ["Ga", 0.0214, 0.9609, 0.4687], ["O", 0.6242, 0.0204, 0.8677], ["O", 0.5827, 0.4966, 0.8919], ["Ga", 0.4064, 0.651, 0.577], ["O", 0.4949, 0.8326, 0.9517], ["O", 0.901, 0.6529, 0.144], ["N", 0.5325, 0.2448, 0.9088], ["O", 0.6881, 0.8195, 0.5084], ["Hf", 0.6019, 0.3029, 0.3068], ["Ga", 0.3286, 0.153, 0.6638], ["Ga", 0.4038, 0.6953, 0.3071], ["O", 0.0017, 0.4127, 0.0628], ["Ga", 0.9368, 0.8292, 0.7953], ["Ga", 0.7882, 0.1065, 0.4439], ["Ga", 0.5479, 0.0539, 0.2808], ["Ga", 0.6842, 0.2269, 0.9358], ["N", 0.1172, 0.3775, 0.7107], ["O", 0.3954, 0.6162, 0.1743], ["N", 0.1196, 0.649, 0.0803], ["Ga", 0.544, 0.8633, 0.4602], ["Ga", 0.9641, 0.0651, 0.9118], ["O", 0.2729, 0.7775, 0.2707], ["N", 0.2146, 0.4453, 0.1824], ["Ga", 0.367, 0.4588, 0.1756], ["N", 0.5202, 0.0173, 0.4342], ["N", 0.5494, 0.2811, 0.472], ["O", 0.0776, 0.8429, 0.726], ["Hf", 0.8072, 0.0696, 0.1636], ["O", 0.7354, 0.9125, 0.2583], ["Ga", 0.1225, 0.7798, 0.3148], ["Ga", 0.385, 0.9214, 0.6712], ["O", 0.7671, 0.3578, 0.9588], ["O", 0.301, 0.8402, 0.0467], ["O", 0.2691, 0.2023, 0.8039], ["Ga", 0.5558, 0.1263, 0.5443], ["O", 0.7004, 0.128, 0.0617], ["O", 0.4171, 0.3692, 0.0552], ["Ga", 0.9806, 0.3212, 0.7796], ["Ga", 0.9819, 0.1889, 0.5514], ["Hf", 0.734, 0.5014, 0.8395], ["O", 0.1159, 0.6267, 0.8148], ["N", 0.4643, 0.0686, 0.6855], ["O", 0.7411, 0.3949, 0.2787], ["O", 0.9165, 0.4662, 0.7967], ["O", 0.08, 0.2885, 0.259], ["N", 0.3863, 0.0781, 0.9811]]}, "run_times": ["r²SCAN and HSE06 on the channel's crystal in our DFT code (8 atoms): 118 s on 16 vCPUs (AMD EPYC).", "melt, quench and vibrations of the glass with PET-MAD, 6 runs (123 atoms): 2,699 to 3,093 s each on 4 vCPUs (AMD EPYC).", "r²SCAN relaxation of the glass in our DFT code, 6 runs (123 atoms): 178 to 800 s each on 16 vCPUs (AMD EPYC, Intel Xeon).", "levels of the glass in our DFT code, once with HSE06 and twice with dielectric-dependent PBE0, 6 runs (123 atoms): 485 to 1,873 s each on 16 vCPUs (AMD EPYC, Intel Xeon).", "melt and quench of the insulator on the channel with PET-MAD, 10 runs (277 atoms): 645 to 2,672 s each on 16 vCPUs (AMD EPYC, Intel Xeon).", "r²SCAN relaxation of the stack in our DFT code, 10 runs (277 atoms): 356 to 872 s each on 16 vCPUs (Intel Xeon)."]}